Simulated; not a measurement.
{"formula": "Ag2Au3Sn", "space_group": "Cmmm", "property": "relaxed structure and formation energy", "method": {"name": "r²SCAN", "program": "dft", "known_error": "On alloys and other crystals with few anions or none in our tests, it missed measured formation enthalpies by 0.05 eV per atom and volumes by 1.5% on average. Its competing phases and elements may have used any of our builds. Put on one zero, their energies agreed within 0.13 meV per atom in nine of ten, but about one magnetic run in fifty ended in another state."}, "notes": ["A learned potential took the relaxation's first steps, and DFT finished it. No distortion of lower symmetry was looked for, except any that an order of spins or orbitals brings, so the crystal may be unstable against one.", "The values with spin–orbit coupling rest on a further run, with no atom moved. All the others leave it out.", "The hull is built from a list of measured and predicted phases of these elements, in the same method. Most of those were relaxed by a learned potential and then loosely by DFT, which in a few left the potential's cell as it was.", "In our tests the cohesive energies of 22 transition metals missed by 0.4 eV per atom on average, and a compound carries its elements' errors in proportion.", "The states at the Fermi level are averaged over about 0.1 eV.", "A label such as Au1 counts that element's sites, in the structure's order.", "The formation energy is relative to fcc Ag, fcc Au and grey Sn.", "Our list of phases has no other structure of this formula, so none was compared.", "r²SCAN puts grey tin, the reference for Sn, about 0.1 eV per atom too far below white tin, the metal (against the real difference in Mehl et al., arXiv:2010.07168). So a metal's formation energy can be about 0.1 eV too high for each Sn atom, as our fit to measured intermetallics also finds, with a wide scatter. That changes its energy above the hull only where elemental Sn is a competing phase."], "structure": {"cell": {"a": 4.291, "b": 12.927, "c": 3.981}, "sites": [["Ag", "4i", 0, 0.3301, 0], ["Au", "2c", 0.5, 0, 0.5], ["Au", "4j", 0, 0.1701, 0.5], ["Sn", "2a", 0, 0, 0]], "relaxed_in": "r²SCAN", "before_relaxation": {"source": "a calculated one from the Alexandria database", "space_group": "Cmmm", "cell": {"a": 4.315, "b": 13.033, "c": 4.048}, "sites": [["Ag", "4i", 0, 0.3306, 0], ["Au", "2c", 0.5, 0, 0.5], ["Au", "4j", 0, 0.1703, 0.5], ["Sn", "2a", 0, 0, 0]]}}, "values": {"formation_energy_eV_per_atom": -0.037, "energy_above_hull_meV_per_atom": 59, "cohesive_energy_eV_per_atom": 3.25, "band_gap_eV": 0.0, "states_at_fermi_level_per_eV_per_atom": 0.28, "unenhanced_sommerfeld_coefficient_mJ_per_K2_per_mol_of_atoms": 0.66, "density_g_per_cm3": 13.91, "volume_Å3_per_atom": 18.4, "magnetic_order": "none", "formation_energy_with_spin_orbit_eV_per_atom": -0.03, "band_gap_with_spin_orbit_eV": 0.0, "states_at_fermi_level_with_spin_orbit_per_eV_per_atom": 0.28, "dimensions_of_bonding": 3, "is_polar": false, "nearest_neighbours_Å": {"Ag–Au": 2.87, "Au–Sn": 2.93}, "neighbours": {"Ag": "8 Au (2 at 2.87, 4 at 2.93 and 2 at 2.96 Å), 2 Ag at 2.98 Å and 2 Sn at 3.07 Å [cuboctahedron]", "Au1": "4 Sn at 2.93 Å, 4 Ag at 2.96 Å and 4 Au at 3.07 Å [cuboctahedron]", "Au2": "6 Ag (2 at 2.87 and 4 at 2.93 Å), 2 Sn at 2.97 Å and 4 Au (2 at 2.98 and 2 at 3.07 Å) [cuboctahedron]", "Sn": "8 Au (4 at 2.93 and 4 at 2.97 Å) and 4 Ag at 3.07 Å [cuboctahedron]"}, "shortest_distances_of_other_pairs_Å": {"Sn–Sn": 3.98}, "lowest_mixture_of_other_formulas": [{"formula": "AgAu", "space_group": "P4/mmm", "share_of_atoms": 0.667, "formation_energy_eV_per_atom": -0.079, "structure_is_by_analogy": true}, {"formula": "AuSn", "space_group": "P6_3/mmc", "share_of_atoms": 0.333, "formation_energy_eV_per_atom": -0.13, "structure_is_from": "the Materials Project"}], "energy_above_that_mixture_meV_per_atom": 59}, "notes_on_the_results": {"notes": ["No lower state came from starting with parallel or opposed spins."]}, "run_times": {"relaxation_and_ground_state": ["The learned potential PET-MAD, first guess at the structure, which DFT may not use (6 atoms): 11 s on 4 vCPUs (Intel Xeon).", "r²SCAN single point, 9 runs: from 11 s (6 atoms, 288 k-points, light settings) to 45 s (12 atoms, 140 k-points, spin-polarised, light settings) on 4 vCPUs, summing to 2.8 min.", "r²SCAN single point, 2 runs (12 atoms, 144 k-points, spin-polarised, light settings): 6 to 16 s each on 16 vCPUs.", "r²SCAN relaxation (6 atoms, 336 k-points, 7 steps): 37 s on 4 vCPUs (Intel Xeon).", "r²SCAN relaxation (6 atoms, 768 k-points, 9 steps): 29 s on 16 vCPUs (Intel Xeon).", "r²SCAN single point with band energies (6 atoms, 378 k-points, bands at 334 k-points): 7 s on 16 vCPUs (Intel Xeon).", "r²SCAN single point with density of states (6 atoms, 192 k-points, 1,536-point k-mesh for the density of states): 16 s on 4 vCPUs (Intel Xeon).", "r²SCAN+SOC single point with density of states (6 atoms, 192 k-points, 1,536-point k-mesh for the density of states): 34 s on 16 vCPUs (Intel Xeon).", "Together these used 40 vCPU-minutes."]}}